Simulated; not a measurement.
{"formula": "RuAs2", "space_group": "Pnnm", "property": "relaxed structure and ground state", "method": {"name": "r²SCAN0", "program": "dft", "in_general": "The crystal is relaxed with density functional theory in a plane-wave PAW code, using r²SCAN0, a hybrid of r²SCAN with a quarter of exact exchange, with spin. DFT starts from a learned potential's guess (PET-MAD or PET-OMat) where that lies near the starting structure, and from the starting structure too where the guess goes far. A few collinear magnetic orders are tried wherever a moment survives, and the relaxation keeps the starting symmetry unless such an order lowers it. All this is at 0 K, for perfectly ordered crystals, without zero-point energy, spin–orbit coupling, a Hubbard U or long-range dispersion forces. Here r²SCAN relaxes each crystal first and searches its magnetic orders. r²SCAN0 then relaxes it again on a coarser k-mesh, and its energy is corrected to the usual mesh by the change that r²SCAN shows between the two. In HSE06, where we tested it, that leaves an error of about 2 meV per atom in an insulator, and up to 20 in a metal. Where both functionals give a crystal no moments and a gap of over 0.15 eV, and r²SCAN shows that the coarser mesh displaces its structure, that is corrected in the same way."}, "values": {"volume_Å3_per_atom": 16.39, "density_g_per_cm3": 8.48, "formation_energy_eV_per_atom": -0.654, "band_gap_eV": 1.7, "least_direct_gap_eV": 2.37, "magnetic_order": "none"}, "structure": {"cell": {"a": 5.384, "b": 6.161, "c": 2.964}, "sites": [["Ru", "2a", 0, 0, 0], ["As", "4g", 0.1705, 0.3677, 0]], "relaxed_in": "r²SCAN0", "starting_structure": "a measured one from the Crystallography Open Database", "before_relaxation": {"space_group": "Pnnm", "cell": {"a": 5.428, "b": 6.183, "c": 2.968}, "sites": [["Ru", "2a", 0, 0, 0], ["As", "4g", 0.17, 0.3666, 0]]}}, "measured": ["Measured at an unlisted temperature: a = 5.428 Å, b = 6.183 Å and c = 2.968 Å (Acta Chemica Scandinavica A 31, 253, 1977; COD 9009914). The relaxed volume is 1.3% smaller. In the measured cell, the relaxed fractional coordinates put every atom within 0.01 Å of its measured place."], "notes_on_the_results": {"notes": ["Relaxed RuAs₂: space group Pnnm, 6 atoms in the primitive cell, 16.39 Å³ per atom, 8.48 g/cm³", "Neighbours: Ru has 6 As (2 at 2.44 and 4 at 2.45 Å) and 2 Ru at 2.96 Å [RuAs₆ octahedron, angles 74 to 106°]. As has 3 Ru (1 at 2.44 and 2 at 2.45 Å) and 1 As at 2.46 Å.", "Formation energy: −0.654 eV per atom, from hcp Ru (space group P6_3/mmc) and grey As (space group R-3m).", "Magnetism: no moments. No lower state with moments came from a search in r²SCAN, or from a start with high spins in r²SCAN0.", "r²SCAN had relaxed the crystal to 16.86 Å³ per atom.", "Band gap (r²SCAN0): 1.70 eV, indirect, from a point near k = (0.5, 0.5, 0.15) to a point near k = (0, 0, 0.22). The least direct gap is 2.37 eV, at a point near k = (0, 0.24, 0.25). On this structure r²SCAN's gap is 0.56 eV, and its least direct gap is 0.98 eV. Here k is in the reciprocal axes of the conventional cell."]}, "run_times": {"this_calculation": ["r²SCAN single point, 5 runs (6 atoms): from 3 s (72 k-points) to 6 s (480 k-points) on 4 vCPUs (AMD EPYC), summing to 26 s.", "r²SCAN relaxation (6 atoms, 168 k-points, 6 steps): 7 s on 4 vCPUs (AMD EPYC).", "r²SCAN0 single point, 3 runs (6 atoms): from 14 s (72 k-points, spin-polarised) to 25 s (72 k-points) on 16 vCPUs, summing to 54 s.", "r²SCAN0 single point (6 atoms, 72 k-points, spin-polarised): 83 s on 16 vCPUs (Intel Xeon).", "r²SCAN0 relaxation (6 atoms, 72 k-points, 6 steps): 22 s on 16 vCPUs (AMD EPYC).", "r²SCAN single point with band energies, 4 runs (6 atoms, 240 k-points): from 4 s (bands at 10 k-points) to 8 s (bands at 227 k-points) on 4 vCPUs (AMD EPYC), summing to 22 s.", "r²SCAN0 single point with band energies (6 atoms, 225 k-points, bands at 8 k-points): 31 s on 16 vCPUs (AMD EPYC).", "Together these used 54 vCPU-minutes."]}}